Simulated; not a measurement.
{"formula": "Y2TiTe4", "space_group": "C2/m", "property": "orbital make-up of the electronic states", "method": {"name": "r²SCAN+rVV10, with Löwdin's projections of the states", "program": "our DFT code", "known_error": "In our tests on 61 crystals, our DFT code and VASP agreed within 0.05 eV on a centre and 1 point on a share nine times in ten, but another choice of orbitals often changes a share by 10 to 60% of itself, and typically moves a centre by 0.1 eV, or by 0.3 for an early metal's d and 0.7 for a metal's p."}, "notes": ["Our DFT code projects the states on free atoms' orbitals, made orthogonal by Löwdin's method, and our own script averages over energy, so counts and shares are approximate.", "A shell's centre is the mean energy of the middle 80% of its filled states, over all its element's atoms, and its marks are the means around their 10% and 90% points. Its count includes its share of the bonds, so a formally empty shell has one too.", "Energies are from the valence-band top, and states are counted down to −17 eV. A shell may have gaps between its marks, so its centre is a mean and needn't be a level. Weight in a distant band can pull a mark far out, and the centre too.", "The shares of the highest filled and the lowest empty state are means over any states that are degenerate with them. Those within 0.3 eV can differ, since a flatter band nearby can outweigh that state.", "The rest of the states lies in shells that aren't named, such as most elements' outer s, or in no orbital, as between the atoms. Most metals' empty p shells aren't projected on, so their neighbours' counts and shares take in part of that weight.", "The d shell of Y is wide enough to take in part of the neighbours' states, so its weight in the filled states can be too high.", "These states are calculated without spin–orbit coupling, which would split Te 5p.", "The remaining notes are on the crystal's structure and ground state.", "Without a U, the gap in r²SCAN+rVV10 of a compound with moments on an open d shell can be several times too narrow.", "r²SCAN+rVV10 can choose the wrong magnetic order, or give one to a crystal that really has none."], "values": {"filled_shells": {"Y 4d": {"electrons_per_atom": 1.9, "centre_eV": null, "lower_mark_eV": null, "upper_mark_eV": -1.4}, "Ti 3d": {"electrons_per_atom": 2.8, "centre_eV": -1.55, "lower_mark_eV": -4.3, "upper_mark_eV": -0.2}, "Te 5s": {"electrons_per_atom": 1.7, "centre_eV": -11.41, "lower_mark_eV": -12.0, "upper_mark_eV": -10.3}, "Te 5p": {"electrons_per_atom": 4.6, "centre_eV": -3.01, "lower_mark_eV": -4.5, "upper_mark_eV": -1.7}}, "shares_within_0.3_eV_of_the_valence_band_top_percent": {"Ti 3d": 76, "Te 5p": 12, "Y 4d": 9, "the rest": 3}, "shares_within_0.3_eV_of_the_conduction_band_bottom_percent": {"Ti 3d": 58, "Y 4d": 30, "Te 5p": 6, "the rest": 6}, "shares_of_the_highest_filled_state_percent": {"Ti 3d": 68, "Te 5p": 21, "Y 4d": 8, "Te 5s": 1, "the rest": 2}, "shares_of_the_lowest_empty_state_percent": {"Ti 3d": 46, "Y 4d": 41, "Te 5p": 5, "Te 5s": 1, "the rest": 7}}, "structure": {"cell": {"a": 15.408, "b": 4.256, "c": 7.493, "beta": 118.7}, "sites": [["Y", "4i", 0.2577, 0, 0.2715], ["Ti", "2a", 0, 0, 0], ["Te", "4i", 0.111, 0, 0.4365], ["Te", "4i", 0.3789, 0, 0.0378]], "relaxed_in": "r²SCAN+rVV10", "starting_structure": "a calculated one from the Alexandria database"}, "ground_state": {"method": "r²SCAN+rVV10", "program": "our DFT code", "energy_above_hull_meV_per_atom": 36, "magnetic_order": "antiferromagnetic"}, "notes_on_the_results": {"notes": ["Part of Y 4d lies far down, among the s bands, which pull its lower mark down to −9.5 eV, and can pull its centre too, which comes out at −3.35 eV, so neither is given as a value."]}, "run_times": {"this_property": ["Our DFT code, r²SCAN+rVV10 single point with density of states (14 atoms, 100 k-points, 504-point k-mesh for the density of states, spin-polarised): 2.2 min on 16 vCPUs (AMD EPYC)."]}}